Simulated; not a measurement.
{"formula": "Ba2Rh2Cu", "space_group": "Immm", "property": "orbital make-up of the electronic states", "method": {"name": "r²SCAN, with Löwdin's projections of the states", "program": "our DFT code", "known_error": "In our tests on 61 crystals, our DFT code and VASP agreed within 0.05 eV on a centre and 1 point on a share nine times in ten, but another choice of orbitals often changes a share by 10 to 60% of itself, and typically moves a centre by 0.1 eV, or by 0.3 for an early metal's d and 0.7 for a metal's p."}, "notes": ["Our DFT code projects the states on free atoms' orbitals, made orthogonal by Löwdin's method, and our own script averages over energy, so counts and shares are approximate.", "A shell's centre is the mean energy of the middle 80% of its filled states, over all its element's atoms, and its marks are the means around their 10% and 90% points. Its count includes its share of the bonds, so a formally empty shell has one too.", "Energies are from the Fermi level, and states are counted down to −12 eV, or −17 for Ba 5p. A shell may have gaps between its marks, so its centre is a mean and needn't be a level. Weight in a distant band can pull a mark far out, and the centre too.", "Densities of states are of both spins, and are converged to about 5%, except beside narrow peaks and in dips. Those at the Fermi level are averaged over about 0.1 eV, so beside a steep edge they take in its tail.", "The rest of the states lies in shells that aren't named, such as most elements' outer s, or in no orbital, as between the atoms. Most metals' empty p shells aren't projected on, so their neighbours' counts and shares take in part of that weight.", "The empty d shell of Ba is projected on for the shares, and not for the counts.", "The d shell of Ba is wide enough to take in part of the neighbours' states, so its weight at the Fermi level can be too high.", "These states are calculated without spin–orbit coupling, which would split Ba 5p."], "values": {"filled_shells": {"Ba 5p": {"electrons_per_atom": 5.9, "centre_eV": -13.39, "lower_mark_eV": -14.0, "upper_mark_eV": -12.9}, "Rh 4d": {"electrons_per_atom": 8.8, "centre_eV": -1.54, "lower_mark_eV": -3.1, "upper_mark_eV": -0.5}, "Cu 3d": {"electrons_per_atom": 9.7, "centre_eV": -2.68, "lower_mark_eV": -3.3, "upper_mark_eV": -1.3}}, "states_at_the_fermi_level_per_eV_per_atom": 0.7, "mean_states_per_eV_per_atom_in_ranges_from_the_fermi_level": {"−1.5 to 0 eV": 1.76, "−0.3 to 0 eV": 0.91, "0 to 0.3 eV": 0.48, "0 to 1.5 eV": 0.49}, "shares_at_the_fermi_level_percent": {"Rh 4d": 48, "Ba 5d": 24, "Cu 3d": 11, "the rest": 17}, "states_at_the_fermi_level_per_eV_per_atom_of_its_element": {"Ba 5d": 0.42, "Rh 4d": 0.84, "Cu 3d": 0.4}}, "structure": {"cell": {"a": 4.267, "b": 5.859, "c": 9.534}, "sites": [["Ba", "4i", 0, 0, 0.308], ["Rh", "4g", 0, 0.2345, 0], ["Cu", "2b", 0, 0.5, 0.5]], "relaxed_in": "r²SCAN", "starting_structure": "a calculated one from the Alexandria database"}, "ground_state": {"method": "r²SCAN", "program": "our DFT code", "energy_above_hull_meV_per_atom": 41, "magnetic_order": "none"}, "notes_on_the_results": {"notes": ["Within 1.5 eV of the Fermi level the density of states, per eV and atom and averaged over about 0.1 eV, is highest (2.88) at −1.35 eV. It stays above half of that from −1.68 to −0.78 eV, which reaches beyond those 1.5 eV. Within 1.5 eV of the Fermi level it is lowest (0.30) at +0.35 eV."]}, "run_times": {"this_property": ["Our DFT code, r²SCAN single point with density of states, 2 runs (5 atoms, 9×9×9 k-mesh, 17×17×17 k-mesh for the density of states): 29 s each on 16 vCPUs (AMD EPYC).", "Of these, the runs added for the analysis of the shells (methods run: r²SCAN) used 7.7 vCPU-minutes.", "Of these, the runs added for the analysis of the Fermi level (methods run: r²SCAN) used 7.7 vCPU-minutes.", "A calculation may also rest on runs that weren't added for it."]}}